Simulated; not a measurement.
{"formula": "K4Be3O5", "space_group": "C2/c", "property": "band gap under pressure", "method": {"name": "r²SCAN, from cells of slightly less and more volume with the shape and atoms relaxed, at 0 K", "program": "dft", "known_error": "In our tests of r²SCAN on nine mostly stiff crystals without moments, the gap's dE/d ln V was on average 1.0 eV from the measured one and its dE/dP 7 meV per GPa, though a soft crystal's error per GPa can be many times that."}, "notes": ["The remaining notes are on the crystal's structure and ground state.", "The gap in r²SCAN is typically 20 to 30% too narrow, by our tests."], "values": {"gap_slope_with_pressure_meV_per_GPa": 116, "gap_slope_with_log_volume_eV": -5.54, "least_direct_gap_slope_with_log_volume_eV": -5.59, "hydrostatic_bulk_modulus_GPa": 47.6}, "structure": {"cell": {"a": 10.28, "b": 7.214, "c": 10.733, "beta": 118.1}, "sites": [["K", "8f", 0.1659, 0.107, 0.0937], ["K", "8f", 0.1726, 0.4203, 0.5767], ["Be", "4e", 0, 0.2314, 0.25], ["Be", "4e", 0, 0.5197, 0.25], ["Be", "4e", 0, 0.8096, 0.25], ["O", "4e", 0, 0.021, 0.25], ["O", "8f", 0.052, 0.324, 0.8783], ["O", "8f", 0.1274, 0.3609, 0.2672]], "relaxed_in": "r²SCAN", "starting_structure": "a calculated one from the Materials Project"}, "ground_state": {"method": "r²SCAN", "program": "dft", "energy_above_hull_meV_per_atom": 0, "band_gap_eV": 3.92, "magnetic_order": "none"}, "notes_on_the_results": {"notes": ["With 2% less and more volume (steps of 0.02 in ln V), and the shape and atoms relaxed, the pressure changes by +1.00 and −0.91 GPa, which is a bulk modulus of 47.6 GPa. Each 1% of volume changes a by 0.49%, b by 0.14% and c by 0.41%, and the angles too.", "The r²SCAN gap changes by +112 meV when squeezed and by −109 meV when stretched, so dE/d ln V is −5.54 eV and dE/dP is 116.3 meV per GPa.", "The least direct gap changes by +113 meV when squeezed and by −110 meV when stretched, so its dE/d ln V is −5.59 eV and its dE/dP is 117.4 meV per GPa."]}, "run_times": {"this_property": ["r²SCAN relaxation in a fixed cell, 7 runs (24 atoms, 120 k-points): from 9 s (1 step) to 19 s (4 steps) on 16 vCPUs, summing to 1.8 min.", "r²SCAN single point with band energies, 3 runs (24 atoms, 40 k-points, bands at 58 k-points): 10 to 11 s each on 16 vCPUs (AMD EPYC), summing to 31 s.", "Together these used 37 vCPU-minutes."]}}